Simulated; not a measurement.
{"formula": "CaNb(PO4)2", "space_group": "C2/m", "property": "surface energy and band edges", "of": {"face": "(1 1 -1)", "termination": "half a plane of CaO2, with O at 1.24 Å beneath it as cut"}, "method": {"name": "r²SCAN on a slab, with HSE06 for the band edges that are marked so", "program": "dft", "known_error": "Magnets with a gap are untested, and on ten faces of other crystals ionisation energies were on average 0.8 eV too low in r²SCAN and 0.4 eV off in HSE06, and up to 1.7 and 1.1 too low."}, "notes": ["The slab was started in the crystal's magnetic order, and no other was tried at the face.", "The band edges are the crystal's own, and leave out the face's states in the gap.", "The moments are sizes, for each element's outermost atoms, however deep those lie. Each is within a sphere whose radius is about 0.4 of its atom's shortest bond, so a change in that bond at the face changes the value by that alone.", "The cut leaves half of one plane on each side, and a face that ends in a whole plane can have very different values.", "The cut breaks 4.9 Ca–O (2.33 to 2.46 Å), 2.5 Nb–O (2.10 Å) and 2.5 P–O (1.55 Å) bonds per nm², for the two new faces together.", "The slab's atoms weren't shaken in DFT, so any distortion that orders the orbitals at the face may have been missed. In our tests with a U on six faces whose ions have a choice of orbitals, shaking lowered two surface energies, by 12 and 23%.", "The slab is bare and stoichiometric. A learned potential (PET-OMat) chose its cut and starting positions, from which r²SCAN relaxed it, with its middle held. A reconstruction may have been missed.", "The remaining notes are on the crystal's structure and ground state.", "r²SCAN can choose the wrong magnetic order, or give one to a crystal that really has none."], "caution": "Some of these results are doubtful; see the notes after them.", "structure": {"cell": {"a": 8.114, "b": 5.334, "c": 7.141, "beta": 91.82}, "sites": [["Ca", "2a", 0, 0, 0], ["Nb", "2c", 0, 0, 0.5], ["P", "4i", 0.3591, 0, 0.7352], ["O", "4i", 0.2369, 0, 0.563], ["O", "4i", 0.2766, 0, 0.9193], ["O", "8j", 0.0338, 0.26, 0.2833]], "relaxed_in": "r²SCAN", "starting_structure": "a calculated one from the Alexandria database", "slab": {"atoms": 144, "thickness_A": 22.9, "surface_cell": {"a": 8.53, "b": 9.71, "gamma": 101.7}}}, "values": {"surface_energy_J_per_m2": 0.63, "ionisation_energy_eV": 5.41, "electron_affinity_eV": 4.42, "ionisation_energy_hse06_eV": 6.34, "electron_affinity_hse06_eV": 3.98, "gap_at_face_eV": 0.88, "filled_surface_states_above_valence_top_eV": 0.11, "tensile_surface_stress_averaged_over_directions_N_per_m": -0.2, "outer_atoms_move_out_from_slab_middle_A": {"O": {"least": -0.22, "greatest": -0.06}, "Ca": -0.69}, "moment_within_spheres_of_topmost_atoms_μB": {"Nb": 0.0}, "their_moment_within_spheres_in_the_crystal_μB": {"Nb": 0.46}}, "ground_state": {"method": "r²SCAN", "program": "dft", "energy_above_hull_meV_per_atom": 48, "magnetic_order": "antiferromagnetic"}, "notes_on_the_results": {"notes": ["Relaxing moves O atoms by up to 1.2 Å, so the values are of a face that has rearranged, and may no longer end as it was cut.", "The remaining notes are on the crystal's structure and ground state.", "Without a U, the gap in r²SCAN of a compound with moments on an open d shell can be several times too narrow."]}, "run_times": {"this_property": ["The learned potential PET-OMat, first guess at the structure, which DFT may not use (24 atoms): 11 s on 4 vCPUs (AMD EPYC).", "The learned potential PET-OMat, screening and relaxations of candidate slabs, 4 runs: from 3.5 min (at most 96 atoms, 1 face) to 14 min (at most 96 atoms, 12 faces) on 16 vCPUs, summing to 32 min.", "r²SCAN relaxation in a fixed cell, 6 runs (spin-polarised, cell with vacuum): from 2.0 min (96 atoms, 4 k-points, 6 steps) to 7.4 min (144 atoms, 9 k-points, 9 steps) on 16 vCPUs, summing to 22 min.", "r²SCAN single point, 10 runs (spin-polarised): from 8 s (24 atoms, 54 k-points) to 11 min (144 atoms, 12 k-points, cell with vacuum) on 16 vCPUs, summing to 25 min.", "r²SCAN single point with band energies, 3 runs (spin-polarised): from 6 s (24 atoms, 32 k-points, bands at 1 k-point) to 6.2 min (144 atoms, 12 k-points, bands at 17 k-points, cell with vacuum) on 16 vCPUs (AMD EPYC), summing to 10 min.", "HSE06 single point (24 atoms, 32 k-points, spin-polarised): 47 s on 16 vCPUs (AMD EPYC).", "HSE06 single point, 2 runs (96 atoms, 4 k-points, spin-polarised, cell with vacuum): 6.5 to 9.8 min each on 16 vCPUs (Intel Xeon).", "Together these used 29 vCPU-hours.", "These runs were for 3 cuts of its faces together."]}}